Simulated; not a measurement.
{"formula": "AgBr", "space_group": "Fm-3m", "property": "Seebeck coefficient against doping and temperature", "of": {"carriers": "electrons"}, "method": {"name": "Boltzmann equation at a constant relaxation time, on HSE06's bands with spin–orbit coupling, as our own script fitted them to its levels and r²SCAN's", "program": "Our DFT code and BoltzTraP2 26.3.1", "known_error": "In our only tests with gaps over 1 eV in r²SCAN, on three oxides and TiCoSb, whose gaps reach 2.2 eV, it fell short of all 14 measured coefficients, typically by a third."}, "notes": ["BoltzTraP2 interpolated the bands from 185 k-points that symmetry leaves distinct, and misses further points near the edges by about 1 meV.", "Each mass is that of one parabolic band with as many electrons and the same conductivity or Seebeck coefficient.", "While one sign of carrier conducts, the coefficient depends on how the relaxation time changes with energy, and not on its length. The second set of values has scattering in proportion to the density of states, which in doped crystals missed measurements by more, nearly always falling short, and sometimes had the wrong sign.", "The highest power factor is sought among the dopings of 10¹⁷ to 10²¹ per cm³ that give the coefficient the carriers' own sign, and leave the Fermi level within 0.5 eV of the gap.", "Doping only moves the Fermi level in the static crystal's bands, which is crude at 10²¹ per cm³. Phonon drag and polarons are left out, and whether the crystal can be so doped or so heated isn't calculated.", "The remaining notes are on the crystal's structure and ground state.", "r²SCAN puts Cu's and Ag's filled d levels too high, so such a compound's gap is typically 1 to 2 eV too narrow, and can close."], "caution": "Some of these results are doubtful; see the notes after them.", "structure": {"cell": {"a": 5.786}, "sites": [["Ag", "4a", 0, 0, 0], ["Br", "4b", 0.5, 0.5, 0.5]], "relaxed_in": "r²SCAN", "starting_structure": "a measured one from the Crystallography Open Database"}, "values": {"net_doping_per_cm3": [1e+18, 1e+19, 1e+20, 1e+21], "seebeck_coefficient_microvolt_per_K": {"300 K": [-298, -123, -32, null], "600 K": [-387, -198, -62, null], "900 K": [-440, -248, -90, null]}, "seebeck_coefficient_with_scattering_by_density_of_states_microvolt_per_K": {"300 K": [-251, -89, -18, null], "600 K": [-338, -155, -36, null], "900 K": [-390, -200, -55, null]}, "conductivity_over_relaxation_time_1e18_per_ohm_m_s": {"300 K": [0.13, 1.3, 11, null], "600 K": [0.12, 1.2, 11, null], "900 K": [0.12, 1.2, 11, null]}, "fermi_level_above_the_conduction_band_bottom_eV": {"300 K": [-0.02, 0.07, 0.34, null], "600 K": [-0.1, 0.04, 0.33, null], "900 K": [-0.2, -0.01, 0.32, null]}, "conductivity_mass_in_electron_masses": {"300 K": [0.22, 0.22, 0.25, null], "600 K": [0.23, 0.23, 0.25, null], "900 K": [0.23, 0.23, 0.25, null]}, "seebeck_mass_in_electron_masses": {"300 K": [0.22, 0.22, 0.23, null], "600 K": [0.22, 0.22, 0.23, null], "900 K": [0.22, 0.22, 0.23, null]}, "highest_power_factor_over_relaxation_time_1e10_W_per_m_K2_s": {"300 K": 1.9, "600 K": 5.4, "900 K": 9.7}, "doping_at_that_power_factor_per_cm3": {"300 K": 9e+18, "600 K": 3e+19, "900 K": 5e+19}, "seebeck_coefficient_at_that_power_factor_microvolt_per_K": {"300 K": -131, "600 K": -131, "900 K": -134}, "gap_of_these_bands_eV": 1.92}, "ground_state": {"method": "r²SCAN", "program": "our DFT code", "energy_above_hull_meV_per_atom": 0, "magnetic_order": "none"}, "repeats": [{"of": "Boltzmann transport at a constant relaxation time", "report": ["Where the record gives no value, any figure that this repeat has for it isn't a value either.", "VASP repeated HSE06, without spin–orbit coupling and on a coarser k-mesh, at 43 of the fit's k-points, chiefly those near the carriers' band edges. Its levels near the edges there differ from our DFT code's by up to 8 meV, and the fit was made again with those differences added. What the finer mesh and the coupling do to the bands is still our DFT code's, and is unchecked. The interpolation, the sums and what is assumed of the scattering are the same for both codes.", "The bands then have a gap of 1.91 eV.", "At the same dopings, the Seebeck coefficients in μV/K are −297, −123, −32 and none at 300 K; −387, −198, −62 and none at 600 K; −441, −248, −89 and none at 900 K.", "The doped conductivities over the relaxation time, in 10¹⁸/(Ω m s), are 0.13, 1.3, 12 and none at 300 K; 0.12, 1.2, 11 and none at 600 K; 0.12, 1.2, 11 and none at 900 K."], "run_times": {"this_calculation": ["Our DFT code, HSE06 single point with band energies, 8 runs (2 atoms, 4×4×4 k-mesh): from 3 s (bands at 6 k-points) to 5 s (bands at 5 k-points) on 16 vCPUs, summing to 35 s.", "BoltzTraP2, band interpolation and Boltzmann transport (2 atoms, 3 bands, 185 irreducible k-points): 5 s on 4 vCPUs (AMD EPYC).", "BoltzTraP2, band interpolation and search for valleys (2 atoms, 3 bands, 185 irreducible k-points): 4 s on 4 vCPUs (AMD EPYC)."]}}], "notes_on_the_results": {"notes": ["The bands are r²SCAN's, corrected by a fit to HSE06's own levels at 58 k-points. Near the edges the fit misses a point that is left out of it by about 2 meV, on average.", "The bands have a gap of 1.92 eV, against a gap of 1.21 eV in r²SCAN with spin–orbit coupling.", "Within 0.3 eV of their bottom, the conduction bands have minima at Γ (one valley).", "A null Seebeck coefficient at one doping is where the Fermi level would lie over 0.5 eV beyond the gap, which wasn't calculated."]}, "run_times": {"this_property": ["Our DFT code, r²SCAN+SOC single point with band energies, 4 runs (2 atoms, 6×6×6 k-mesh): from 4 s (bands at 10 k-points) to 9 s (bands at 114 k-points) on 4 vCPUs (Intel Xeon), summing to 27 s.", "Our DFT code, HSE06+SOC single point with band energies, 2 runs (2 atoms, 5×5×5 k-mesh, light settings): 10 s (bands at 20 k-points) and 14 s (bands at 28 k-points) on 16 vCPUs (AMD EPYC).", "BoltzTraP2, band interpolation and Boltzmann transport (2 atoms, 3 bands, 185 irreducible k-points): 5 s on 4 vCPUs (AMD EPYC).", "BoltzTraP2, band interpolation and search for valleys (2 atoms, 3 bands, 185 irreducible k-points): 4 s on 4 vCPUs (AMD EPYC)."]}}